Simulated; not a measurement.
{"formula": "BaZnTi2O6", "space_group": "C2/c", "property": "large polarons", "method": {"name": "r²SCAN, by Fröhlich's model and Feynman's solution of it, from the band masses, the Born charges and the vibrations at Γ", "program": "dft", "known_error": "In our tests on six simple semiconductors and halides, the electrons' coupling lay within 20% of the value that follows from measurements in five (listed by Devreese, arXiv:cond-mat/0004497) and was half of it in CuCl (whose measured phonon we took from memory), and holes, edges of d or f bands and compounds of Pb, Bi or Po weren't tested."}, "notes": ["Masses are in electron masses, at the polar phonons' energy from each band edge, and α is the Fröhlich coupling. The model leaves out short-range forces, which can trap a carrier whatever its α.", "Here k is in the reciprocal vectors of the cell that is given.", "The remaining notes are on the crystal's structure and ground state.", "In a wide-gap oxide of Ti, V, Nb, Ta, Mo or W, the gap in r²SCAN is typically 0 to 15% below the measured edge of absorption, by our tests."], "caution": "Some of these results are doubtful; see the notes after them.", "structure": {"cell": {"a": 9.165, "b": 11.567, "c": 6.374, "beta": 114.13}, "sites": [["Ba", "4e", 0, 0.1096, 0.25], ["Zn", "4e", 0, 0.7934, 0.25], ["Ti", "8f", 0.1414, 0.4229, 0.1614], ["O", "8f", 0.0849, 0.2821, 0.0435], ["O", "8f", 0.12, 0.4609, 0.4462], ["O", "8f", 0.1427, 0.0881, 0.7056]], "relaxed_in": "r²SCAN", "starting_structure": "a calculated one from the Alexandria database"}, "values": {"electron_frohlich_coupling": 7.06, "electron_polaron_binding_meV": null, "electron_polaron_mass_m_e": null, "hole_frohlich_coupling": 4.98, "hole_polaron_binding_meV": 309, "hole_polaron_mass_m_e": null, "mean_longitudinal_polar_phonon_meV": 56}, "ground_state": {"method": "r²SCAN", "program": "dft", "energy_above_hull_meV_per_atom": 78, "magnetic_order": "none"}, "notes_on_the_results": {"notes": ["ε∞ is 3.77 and ε₀ is 13.8, and 1/ε∞ − 1/ε₀, as a mean over directions, is 0.187. The longitudinal polar modes that screen most lie between 21 and 108 meV. One mean stands for them only roughly.", "Electrons, at Γ: the conductivity mass is 4.1, and α uses ⟨√m⟩² = 5.3. Summed over the polar modes, α is 7.06, and with a mean phonon of 57 meV the length √(ħ/2mω) is 3.6 Å. The polaron is bound by 467 meV, and its mass is 280. With the band's anisotropy, the coupling is taken to add to the polaron's mass as α = 9.14 would in a round band. By direction and band, the masses run from about 2.3 to 27 or more, so one mass stands for them only roughly. The polaron's binding and mass count as no value, since so strongly coupled a carrier may well trap itself and hop, which a large polaron's model doesn't describe. At the zone-boundary point k = (0, 1, 0) the conduction bands are within 0.04 eV of this edge, which a parabola with that conductivity mass wouldn't be, so the electrons' values are rough.", "Holes, at the zone-boundary point k = (0, 1, 0): the conductivity mass is 2.3, and α uses ⟨√m⟩² = 2.7. Summed over the polar modes, α is 4.98, and with a mean phonon of 58 meV the length √(ħ/2mω) is 5.0 Å. The polaron is bound by 309 meV, and its mass is 19. With the band's anisotropy, the coupling is taken to add to the polaron's mass as α = 6.26 would in a round band. By direction and band, the masses run from about 1.3 to 7.7 or more, so one mass stands for them only roughly. The polaron's mass counts as no value, since at so strong a coupling it rises steeply with any error in α, and the carrier may trap itself.", "The lowest vibration at Γ, at 9 cm⁻¹, is too near zero to tell whether the crystal would distort."]}, "run_times": {"this_property": ["r²SCAN DFPT Γ-point phonons, permittivity and Born charges with their ground state (20 atoms, 36 k-points, further k-points of its own for the field's response): 55 s on 16 vCPUs (Intel Xeon).", "r²SCAN single point with band energies, 2 runs (20 atoms, 36 k-points, bands at 105 k-points): 20 to 22 s each on 16 vCPUs (Intel Xeon).", "r²SCAN single point with band energies, 2 runs (20 atoms, 36 k-points, bands at 10 k-points): 16 to 21 s each on 4 vCPUs (Intel Xeon).", "Together these used 28 vCPU-minutes."]}}